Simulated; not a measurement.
{"formula": "Fe10GaAl5", "space_group": "I422", "property": "electric field gradients and quadrupole couplings", "method": {"name": "r²SCAN", "program": "dft", "known_error": "In our tests on 74 crystals, none a known magnet or with a U, 83 quadrupole couplings lay typically 10% from the measured ones, but small ones can be far off, and in four salts with nearly degenerate d orbitals Fe's Mössbauer splittings were mostly 1.6 to 3 times too large."}, "notes": ["The gradients are for atoms at rest. Vzz is the tensor's principal value of largest size. A coupling is the size of eQVzz/h, for the isotope's tabulated quadrupole moment Q (Stone, IAEA, INDC(NDS)-0833, 2021). A site's number counts its element's sites in the structure's order.", "The gradients are those of the magnetic state, whose order, uneven filling of the orbitals or slight distortion can give a site a gradient or an asymmetry that the structure's symmetry forbids. Where it makes a site's atoms differ, the largest is given. An NQR line leaves out the hyperfine field of that order, which would split it.", "The remaining notes are on the crystal's structure and ground state.", "r²SCAN puts the magnetic metals Cr, Fe and Co too low in energy beside many of their compounds, so one that has been made can seem unstable, most of all where that element is among its competing phases.", "r²SCAN can give a metal moments that are too large, or that the real one lacks, and can choose the wrong order."], "caution": "Some of these results are doubtful; see the notes after them.", "structure": {"cell": {"a": 9.306, "c": 4.665}, "sites": [["Fe", "4c", 0, 0.5, 0], ["Fe", "16k", 0.0706, 0.236, 0.2481], ["Ga", "2a", 0, 0, 0], ["Al", "2b", 0, 0, 0.5], ["Al", "8j", 0.1722, 0.6722, 0.25]], "relaxed_in": "r²SCAN", "starting_structure": "a calculated one from the Alexandria database"}, "values": {"sites": {"Fe1": {"Vzz_1e21_V_per_m2": -7.01, "asymmetry": 0.08}, "Fe2": {"Vzz_1e21_V_per_m2": -2.55, "asymmetry": 0.96}, "Ga": {"Vzz_1e21_V_per_m2": -3.91, "asymmetry": 0.0, "isotope": "69Ga", "quadrupole_coupling_size_MHz": 16.2, "highest_NQR_line_MHz": 8.08}, "Al1": {"Vzz_1e21_V_per_m2": -1.11, "asymmetry": 0.0, "Vzz_axis": "along c (towards a neighbouring Ga)", "isotope": "27Al", "quadrupole_coupling_size_MHz": 3.93, "highest_NQR_line_MHz": 1.18}, "Al2": {"Vzz_1e21_V_per_m2": 1.22, "asymmetry": 0.03, "Vzz_axis": "along c", "isotope": "27Al", "quadrupole_coupling_size_MHz": 4.33, "highest_NQR_line_MHz": 1.3}}}, "ground_state": {"method": "r²SCAN", "program": "dft", "energy_above_hull_meV_per_atom": 133, "magnetic_order": "ferromagnetic", "kind_of_order_is_decided_in_this_method": false}, "notes_on_the_results": {"notes": ["By Löwdin's projections, Al1's p orbital along the axis of Vzz holds 0.83 electrons, and the two across it 0.92 each on average; Al2's p orbital along the axis of Vzz holds 0.88 electrons, and the two across it 0.89 each on average. These counts move charge from anions to cations, so they compare only between sites with like neighbours, and to about 0.03 electron. In our tests an imbalance of under 0.2 electron followed the gradient poorly.", "At Fe1, Fe2 and Ga, a coarser mesh of k-points may change the gradient by up to a quarter, or by 0.04 × 10²¹ V/m² where it is small.", "Where the asymmetry is near 1, Vzz's sign and axis say little.", "The remaining notes are on the crystal's structure and ground state.", "The magnetic order is undecided, since the lowest states are too close to rank with confidence."]}, "run_times": {"this_property": ["r²SCAN single point with electric field gradients, 2 runs (16 atoms, spin-polarised): 52 s (648 k-points) and 81 s (1,029 k-points) on 16 vCPUs (AMD EPYC).", "r²SCAN single point (16 atoms, 648 k-points, spin-polarised): 60 s on 16 vCPUs (AMD EPYC).", "Together these used 51 vCPU-minutes."]}}